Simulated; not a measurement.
{"formula": "Sn6NbOF15", "space_group": "Cc", "property": "Bader charges", "method": {"name": "r²SCAN, with Bader's analysis of the density", "program": "our DFT code", "known_error": "In our tests on over 100 crystals, our DFT code's and VASP's mean charges of an element differed by 0.01 e in the median, and by about 0.3 e at most, in perchlorates, where our DFT code's match a calculation with all the electrons."}, "notes": ["Sites are numbered by element in the order of the structure's list, and are given only where an element's atoms differ by 0.05 e or more.", "A Bader charge is not an oxidation state: in a salt it's usually smaller, and in an alloy it also counts how the atoms share the space.", "Our own script averages the atoms' charges, and gives any maximum of the density on a bond between two like atoms of a non-metal or metalloid to those atoms.", "The values leave out spin–orbit coupling.", "The remaining notes are on the crystal's structure and ground state.", "In a wide-gap oxide of Ti, V, Nb, Ta, Mo or W, the gap in r²SCAN is typically 0 to 15% below the measured edge of absorption, by our tests."], "structure": {"cell": {"a": 18.795, "b": 7.967, "c": 10.868, "beta": 91.12}, "sites": [["Sn", "4a", 0, 0.0778, 0], ["Sn", "4a", 0.0581, 0.4108, 0.3463], ["Sn", "4a", 0.1311, 0.1836, 0.7263], ["Sn", "4a", 0.2818, 0.1812, 0.4031], ["Sn", "4a", 0.3546, 0.4113, 0.7801], ["Sn", "4a", 0.4128, 0.0785, 0.1279], ["Nb", "4a", 0.2019, 0.3295, 0.0522], ["O", "4a", 0.15, 0.3383, 0.9139], ["F", "4a", 0.0415, 0.3489, 0.7579], ["F", "4a", 0.0558, 0.1318, 0.5724], ["F", "4a", 0.0721, 0.0242, 0.8363], ["F", "4a", 0.1474, 0.4978, 0.6356], ["F", "4a", 0.1473, 0.163, 0.1378], ["F", "4a", 0.265, 0.3364, 0.2154], ["F", "4a", 0.2674, 0.1579, 0.0006], ["F", "4a", 0.2704, 0.499, 0.5068], ["F", "4a", 0.34, 0.0224, 0.2929], ["F", "4a", 0.3572, 0.1324, 0.5544], ["F", "4a", 0.3699, 0.3478, 0.3677], ["F", "4a", 0.4235, 0.495, 0.1529], ["F", "4a", 0.4452, 0.3796, 0.9035], ["F", "4a", 0.4666, 0.1217, 0.7246], ["F", "4a", 0.4902, -0.004, 0.9764]], "relaxed_in": "r²SCAN", "starting_structure": "a calculated one from the Materials Project"}, "values": {"mean_charges_e": {"Sn": 1.62, "Nb": 3.02, "O": -1.11, "F": -0.78}, "charges_of_unlike_sites_e": {"F1": -0.78, "F2": -0.79, "F3": -0.79, "F4": -0.75, "F5": -0.73, "F6": -0.8, "F7": -0.73, "F8": -0.74, "F9": -0.79, "F10": -0.79, "F11": -0.78, "F12": -0.79, "F13": -0.78, "F14": -0.78, "F15": -0.79}, "mean_basin_volumes_Å3": {"Sn": 24.6, "Nb": 8.9, "O": 16.4, "F": 15.5}}, "ground_state": {"method": "r²SCAN", "program": "our DFT code", "energy_above_hull_meV_per_atom": 0, "magnetic_order": "none"}, "run_times": {"this_property": ["Our DFT code, r²SCAN single point with Bader charges (46 atoms, 50 k-points): 51 s on 16 vCPUs (AMD EPYC)."]}}